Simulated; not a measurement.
{"formula": "Ni6Co3S8", "space_group": "Imm2", "property": "plasma frequency and Fermi velocity", "method": {"name": "r²SCAN", "program": "The DFT code and BoltzTraP2 26.3.1", "known_error": "In our tests on 28 metals, its plasma frequencies missed the measured ones by 13% in the median and were mostly too high, most of all in the magnets Fe and FeSn, at 1.7 and 2.6 times the measured."}, "notes": ["BoltzTraP2 interpolated the bands from 595 irreducible k-points. The sums over the Fermi surface are at 300 K, without spin–orbit coupling. The plasma frequency is Drude's, unscreened. All electrons are taken to have one mean free path λ, which isn't calculated. Correlations that make electrons heavier are left out.", "These are the figures of the magnetic order that is given, and can change much with that order.", "The remaining notes are on the crystal's structure and ground state.", "r²SCAN can give a metal moments that are too large, or that the real one lacks, and can choose the wrong order."], "caution": "The crystal's structure or ground state is in some doubt; see the notes after the results.", "structure": {"cell": {"a": 7.028, "b": 7.025, "c": 9.96}, "sites": [["Ni", "4c", 0.2541, 0, -0.0008], ["Ni", "4d", 0, 0.2534, 0.2523], ["Ni", "4d", 0, 0.2539, 1], ["Co", "2a", 0, 0, 0.6307], ["Co", "4c", 0.251, 0, 0.2516], ["S", "2a", 0, 0, 0.3847], ["S", "2a", 0, 0, 0.8681], ["S", "2b", 0, 0.5, 0.3754], ["S", "2b", 0, 0.5, 0.8724], ["S", "8e", 0.2394, 0.2426, 0.6279]], "relaxed_in": "r²SCAN", "starting_structure": "a calculated one from the Materials Project"}, "values": {"plasma_frequency_eV": 2.26, "rms_fermi_velocity_1e5_m_per_s": 2.13, "resistivity_times_mean_free_path_1e-16_ohm_m2": 22.9, "lowest_plasma_frequency_eV": 2.15, "highest_plasma_frequency_eV": 2.33, "resistivity_times_mean_free_path_along_best_axis_1e-16_ohm_m2": 21.8, "resistivity_times_mean_free_path_along_worst_axis_1e-16_ohm_m2": 25.0, "spin_polarisation_of_current_percent": 32}, "ground_state": {"method": "r²SCAN", "program": "dft", "energy_above_hull_meV_per_atom": 22, "magnetic_order": "ferrimagnetic", "kind_of_order_is_decided_in_this_method": false}, "notes_on_the_results": {"notes": ["The plasma frequency is 2.33 eV along b, 2.30 along c and 2.15 along a, with a root mean square of 2.26.", "The resistivity times λ is 21.8 × 10⁻¹⁶ Ω m² along b, 22.1 along c and 25.0 along a, with a harmonic mean of 22.9.", "The mean plasma frequency is 1.83 eV for the majority spin and 1.32 eV for the minority spin, which add in squares. In these sums the two spins have 0.43 and 0.20 states per eV and atom, with root-mean-square velocities of 2.08 and 2.22 × 10⁵ m/s. With one relaxation time, the current's spin polarisation is 32%, in favour of the majority spin.", "The remaining notes are on the crystal's structure and ground state.", "The magnetic order is undecided, since most of the net moment is that of Co spins, alone or in chains or layers, on which the other spins' couplings largely cancel, and no order was obtained that differs only in that these alternate."]}, "run_times": {"this_property": ["r²SCAN single point with band energies, 6 runs (17 atoms, 7×7×7 k-mesh, spin-polarised): from 51 s (bands at 88 k-points) to 2.9 min (bands at 320 k-points) on 16 vCPUs (AMD EPYC), summing to 13 min.", "BoltzTraP2, band interpolation and Boltzmann transport, 3 runs (17 atoms, 18 bands): from 6 s (88 irreducible k-points) to 8 s (595 irreducible k-points) on 4 vCPUs (AMD EPYC), summing to 20 s.", "Together these used 3.4 vCPU-hours."]}}